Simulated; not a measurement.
{"formula": "Zr6Co5Ni", "space_group": "Immm", "property": "electric field gradients and quadrupole couplings", "method": {"name": "r²SCAN", "program": "dft", "known_error": "In our tests on 74 crystals, none a known magnet or with a U, 83 quadrupole couplings lay typically 10% from the measured ones, but small ones can be far off, and in four salts with nearly degenerate d orbitals Fe's Mössbauer splittings were mostly 1.6 to 3 times too large."}, "notes": ["The gradients are those of the magnetic state, whose order, uneven filling of the orbitals or slight distortion can give a site a gradient or an asymmetry that the structure's symmetry forbids. An NQR line leaves out the hyperfine field of that order, which would split it.", "The remaining notes are on the crystal's structure and ground state.", "r²SCAN puts the magnetic metals Cr, Fe and Co too low in energy beside many of their compounds, so one that has been made can seem unstable, most of all where that element is among its competing phases.", "r²SCAN can give a metal moments that are too large, or that the real one lacks, and can choose the wrong order."], "caution": "Some of these results are doubtful; see the notes after them.", "values": {"sites": null}, "structure": {"cell": {"a": 4.542, "b": 6.406, "c": 13.625}, "sites": [["Zr", "4g", 0, 0.2503, 0], ["Zr", "8l", 0, 0.2494, 0.3335], ["Co", "2b", 0, 0.5, 0.5], ["Co", "4i", 0, 0, 0.1657], ["Co", "4j", 0.5, 0, 0.3334], ["Ni", "2c", 0.5, 0.5, 0]], "relaxed_in": "r²SCAN", "starting_structure": "a calculated one from the Alexandria database"}, "ground_state": {"method": "r²SCAN", "program": "dft", "energy_above_hull_meV_per_atom": 32, "magnetic_order": "ferrimagnetic"}, "notes_on_the_results": {"notes": ["The gradients are for atoms at rest. Vzz is the tensor's principal value of largest size, in 10²¹ V/m², and η its asymmetry. C_Q is the size of eQVzz/h, for ⁵⁹Co, which has spin 7/2 and Q = +420 mb (Stone, IAEA, INDC(NDS)-0833, 2021). A site's number counts its element's sites in the structure's order. None is given as a value, since a gradient at Co didn't settle.", "At Co1, Vzz = −0.33 along c and η = 0.51, so ⁵⁹Co has C_Q = 3.40 MHz and its highest NQR line at 0.709 MHz.", "The gradient at Co2 didn't settle, since its Vzz of about +0.05 changes by 0.05 on a coarser mesh of k-points.", "At Co3, Vzz = +0.26 along a and η = 0.17, so ⁵⁹Co has C_Q = 2.67 MHz and its highest NQR line at 0.570 MHz. A coarser mesh of k-points changes it by 20%.", "By Löwdin's projections, Co1's d orbitals hold 7.77 electrons, and dxy + dx²−y² − (dxz + dyz)/2 − dz² is 0.00, with z along the axis of Vzz; Co3's d orbitals hold 7.76 electrons, and dxy + dx²−y² − (dxz + dyz)/2 − dz² is 0.00, with z along the axis of Vzz. These counts move charge from anions to cations, so they compare only between sites with like neighbours, and to about 0.03 electron. A positive imbalance makes Vzz more positive, but uneven p orbitals, which aren't counted, often outweigh it.", "Vzz at other sites: Zr1 +0.77, Zr2 +0.40, Ni +0.13 (with η = 0.92, so of unsure sign). Vzz at Ni is unsure, since it changes much with the k-points.", "At another element's site that isn't called unsure, a coarser mesh of k-points may change the gradient by up to a quarter, or by 0.04 × 10²¹ V/m² where it is small."]}, "run_times": {"this_property": ["r²SCAN single point with electric field gradients, 2 runs (12 atoms, spin-polarised): 50 s (480 k-points) and 70 s (960 k-points) on 16 vCPUs (AMD EPYC).", "r²SCAN single point (12 atoms, 480 k-points, spin-polarised): 60 s on 16 vCPUs (AMD EPYC).", "Together these used 48 vCPU-minutes."]}}